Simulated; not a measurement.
{"formula": "Sc3Ge7", "space_group": "Cmmm", "property": "surface energy and work function", "of": {"face": "(0 1 0)", "terminations": ["Sc, with Ge at 0.72 Å beneath it as cut", "2 Ge, with ScGe at 2.29 Å beneath it as cut"]}, "method": {"name": "r²SCAN on a slab", "program": "dft", "known_error": "In our r²SCAN tests, work functions were 0.2 eV too low on average and up to 0.7 (37 faces of 16 crystals), and five elements' mean surface energies within 21% of measurement; compounds' are untested."}, "notes": ["The surface stress is rough: in our test on one face of a metal, it went from 0.8 to 1.9 N/m with the mesh and the thickness.", "The cut breaks 26.6 Sc–Ge (2.92 Å) bonds per nm², for the two new faces together.", "The slab's two sides differ, so its energy and stress are their means, and any pair of numbers is in the order of the terminations.", "The slab is bare and stoichiometric. A learned potential (PET-OMat) chose its cut and starting positions, from which r²SCAN relaxed it, with its middle held. A reconstruction may have been missed, and no other thickness was tried."], "structure": {"cell": {"a": 3.843, "b": 24.123, "c": 3.91}, "sites": [["Sc", "2a", 0, 0, 0], ["Sc", "4j", 0, 0.3144, 0.5], ["Ge", "2c", 0.5, 0, 0.5], ["Ge", "4i", 0, 0.2156, 0], ["Ge", "4i", 0, 0.4045, 0], ["Ge", "4j", 0, 0.0944, 0.5]], "relaxed_in": "r²SCAN", "starting_structure": "a calculated one from the Open Quantum Materials Database", "slab": {"atoms": 10, "thickness_A": 12.1, "surface_cell": {"a": 3.84, "b": 3.91, "gamma": 90.0}}}, "values": {"mean_surface_energy_J_per_m2": 0.85, "work_function_eV": [2.76, 4.48], "mean_tensile_surface_stress_averaged_over_directions_N_per_m": 0.3, "outer_atoms_move_out_from_slab_middle_A": [{"Sc": -0.37}, {"Ge": 0.16}]}, "ground_state": {"method": "r²SCAN", "program": "dft", "energy_above_hull_meV_per_atom": 83, "magnetic_order": "none"}, "notes_on_the_results": {"notes": ["Another cut of this face gives 0.82 J/m², as the mean of its two sides."]}, "run_times": {"this_property": ["The learned potential PET-OMat, first guess at the structure, which DFT may not use (10 atoms): 9 s on 4 vCPUs (AMD EPYC).", "The learned potential PET-OMat, screening and relaxations of candidate slabs, 3 runs (at most 112 atoms): from 49 s (1 face) to 4.2 min (14 faces) on 16 vCPUs, summing to 5.9 min.", "r²SCAN relaxation in a fixed cell, 5 runs (cell with vacuum): from 17 s (10 atoms, 100 k-points, 5 steps) to 1.7 min (60 atoms, 15 k-points, 7 steps) on 16 vCPUs (Intel Xeon), summing to 5.3 min.", "r²SCAN single point (10 atoms, 210 k-points, cell with vacuum): 62 s on 4 vCPUs (Intel Xeon).", "r²SCAN single point, 9 runs: from 34 s (10 atoms, 1,260 k-points) to 1.7 min (30 atoms, 70 k-points, cell with vacuum) on 16 vCPUs (Intel Xeon), summing to 9.1 min.", "Together these used 5.5 vCPU-hours.", "These runs were for 5 cuts of its faces together."]}}